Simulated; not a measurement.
{"formula": "Mg2Co5GaSi2", "space_group": "P4/mbm", "property": "relaxed structure and formation energy", "method": {"name": "r²SCAN", "program": "dft", "known_error": "On magnetic metals in our tests, it missed measured formation enthalpies by 0.08 eV per atom and volumes by 2% on average. Its competing phases and elements may have used any of our builds. Put on one zero, their energies agreed within 0.13 meV per atom in nine of ten, but about one magnetic run in fifty ended in another state."}, "notes": ["A learned potential took the relaxation's first steps, and DFT finished it. No distortion of lower symmetry was looked for, except any that an order of spins or orbitals brings, so the crystal may be unstable against one.", "The hull is built from a list of measured and predicted phases of these elements, in the same method. Most of those were relaxed by a learned potential and then loosely by DFT, which in a few left the potential's cell as it was.", "In our tests the cohesive energies of 22 transition metals missed by 0.4 eV per atom on average, and a compound carries its elements' errors in proportion.", "The states at the Fermi level are averaged over about 0.1 eV.", "A label such as Co1 counts that element's sites, in the structure's order.", "Our list of phases has no other structure of this formula, so none was compared.", "r²SCAN puts the magnetic metals Cr, Fe and Co too low in energy beside many of their compounds, so one that has been made can seem unstable, most of all where that element is among its competing phases. In our tests, the formation energies of CoSb, Co₂P, Zr₂Co, HfCo₂, FeGe, FeSi and Cr₃Si lay about 0.1 to 0.2 eV per atom above measured ones, but those of Pt's alloys with Cr or Fe (CrPt₃, FePt, FePt₃ and Fe₃Pt) lay about as far below.", "r²SCAN can give a metal moments that are too large, or that the real one lacks, and can choose the wrong order."], "caution": "Some of these results are doubtful; see the notes after them.", "structure": {"cell": {"a": 9.159, "c": 3.004}, "sites": [["Mg", "4g", 0.1712, 0.6712, 0], ["Co", "2c", 0, 0.5, 0.5], ["Co", "8j", 0.0698, 0.2023, 0.5], ["Ga", "2a", 0, 0, 0], ["Si", "4g", 0.3722, 0.8722, 0]], "relaxed_in": "r²SCAN", "before_relaxation": {"source": "a calculated one from the Alexandria database", "space_group": "P4/mbm", "cell": {"a": 9.135, "c": 3.059}, "sites": [["Mg", "4g", 0.1719, 0.6719, 0], ["Co", "2c", 0, 0.5, 0.5], ["Co", "8j", 0.0684, 0.2039, 0.5], ["Ga", "2a", 0, 0, 0], ["Si", "4g", 0.3727, 0.8727, 0]]}}, "values": {"formation_energy_eV_per_atom": -0.173, "energy_above_hull_meV_per_atom": 102, "cohesive_energy_eV_per_atom": 4.1, "band_gap_eV": 0.0, "states_at_fermi_level_per_eV_per_atom": 0.32, "unenhanced_sommerfeld_coefficient_mJ_per_K2_per_mol_of_atoms": 0.74, "density_g_per_cm3": 6.18, "volume_Å3_per_atom": 12.6, "magnetic_order": "antiferromagnetic", "kind_of_order_is_decided_in_this_method": false, "net_moment_μB_per_formula_unit": 0.0, "dimensions_of_bonding": 3, "is_polar": false, "nearest_neighbours_Å": {"Co–Si": 2.23, "Co–Ga": 2.47, "Mg–Si": 2.6}, "neighbours": {"Mg": "3 Si (1 at 2.60 and 2 at 2.77 Å), 10 Co (2 at 2.68, 4 at 2.82 and 4 at 2.91 Å) and 2 Mg at 3.00 Å", "Co1": "4 Si at 2.24 Å, 4 Mg at 2.68 Å and 4 Co at 2.80 Å", "Co2": "2 Si at 2.23 Å (85° apart), 2 Ga at 2.47 Å, 3 Co (2 at 2.77 and 1 at 2.80 Å) and 4 Mg (2 at 2.82 and 2 at 2.91 Å)", "Ga": "8 Co at 2.47 Å [cube]", "Si": "6 Co (4 at 2.23 and 2 at 2.24 Å) and 3 Mg (1 at 2.60 and 2 at 2.77 Å)"}, "shortest_distances_of_other_pairs_Å": {"Ga–Ga": 3.0, "Si–Si": 3.0, "Mg–Ga": 3.4, "Ga–Si": 3.6}, "lowest_mixture_of_other_formulas": [{"formula": "Mg2Co3Ga", "space_group": "R-3m", "share_of_atoms": 0.6, "formation_energy_eV_per_atom": -0.141, "structure_is_from": "our own calculations"}, {"formula": "CoSi", "space_group": "P2_13", "share_of_atoms": 0.4, "formation_energy_eV_per_atom": -0.479, "structure_is_from": "the Materials Project"}], "energy_above_that_mixture_meV_per_atom": 102}, "notes_on_the_results": {"notes": ["The formation energy is relative to hcp Mg, ferromagnetic fcc Co (lower in r²SCAN than its usual form), α-Ga and diamond Si.", "The magnetic order is undecided, since the lowest states are too close to rank with confidence."]}, "run_times": {"relaxation_and_ground_state": ["The learned potential PET-OMat, first guess at the structure, which DFT may not use (20 atoms): 12 s on 4 vCPUs (AMD EPYC).", "r²SCAN single point, 2 runs (20 atoms): 22 s (162 k-points, light settings) and 36 s (40 k-points, spin-polarised) on 4 vCPUs (Intel Xeon).", "r²SCAN single point, 82 runs (spin-polarised): from 9 s to 79 s (both of those: 20 atoms, 162 k-points, light settings) on 16 vCPUs, summing to 50 min.", "r²SCAN relaxation, 5 runs (spin-polarised): from 18 s (20 atoms, 144 k-points, 6 steps) to 73 s (20 atoms, 352 k-points, 4 steps) on 16 vCPUs, summing to 3.4 min.", "r²SCAN single point with band energies (20 atoms, 352 k-points, bands at 166 k-points, spin-polarised): 31 s on 16 vCPUs (AMD EPYC).", "Together these used 14 vCPU-hours."]}}